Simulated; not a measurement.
{"formula": "PdCuAg", "space_group": "C2/m", "property": "plasma frequency and Fermi velocity", "method": {"name": "r²SCAN", "program": "The DFT code and BoltzTraP2 26.3.1", "known_error": "In our tests on 28 metals, its plasma frequencies missed the measured ones by 13% in the median and were mostly too high, most of all in the magnets Fe and FeSn, at 1.7 and 2.6 times the measured."}, "notes": ["BoltzTraP2 interpolated the bands from 1859 irreducible k-points. The sums over the Fermi surface are at 300 K, without spin–orbit coupling. The plasma frequency is Drude's, unscreened. All electrons are taken to have one mean free path λ, which isn't calculated. Correlations that make electrons heavier are left out."], "values": {"plasma_frequency_eV": 6.62, "rms_fermi_velocity_1e5_m_per_s": 9.21, "resistivity_times_mean_free_path_1e-16_ohm_m2": 10.6, "lowest_plasma_frequency_eV": 6.47, "highest_plasma_frequency_eV": 6.7, "resistivity_times_mean_free_path_along_best_axis_1e-16_ohm_m2": 10.1, "resistivity_times_mean_free_path_along_worst_axis_1e-16_ohm_m2": 11.0}, "structure": {"cell": {"a": 8.759, "b": 3.928, "c": 5.495, "beta": 112.31}, "sites": [["Pd", "4i", 0.0145, 0, 0.2667], ["Cu", "4i", 0.3424, 0, 0.4195], ["Ag", "4i", 0.3265, 0, 0.9042]], "relaxed_in": "r²SCAN", "starting_structure": "a calculated one from the Alexandria database"}, "ground_state": {"method": "r²SCAN", "program": "dft", "energy_above_hull_meV_per_atom": 63, "magnetic_order": "none"}, "notes_on_the_results": {"notes": ["The plasma frequency is 6.70 eV at 6° from [101], 6.68 along b and 6.47 at 21° from [10−1], with a root mean square of 6.62. On their own k-mesh, these sums have 0.29 states per eV and atom at the Fermi level.", "The resistivity times λ is 10.1 × 10⁻¹⁶ Ω m² at 7° from the normal to the ab plane, 10.9 at 7° from a and 11.0 along b, with a harmonic mean of 10.6."]}, "run_times": {"this_property": ["r²SCAN single point with band energies (6 atoms, 480 k-points, bands at 262 k-points): 37 s on 4 vCPUs (Intel Xeon).", "r²SCAN single point with band energies, 5 runs (6 atoms, 480 k-points): from 12 s (bands at 320 k-points) to 25 s (bands at 930 k-points) on 16 vCPUs (Intel Xeon), summing to 90 s.", "BoltzTraP2, band interpolation and Boltzmann transport, 3 runs (6 atoms, 4 bands): from 10 s (262 irreducible k-points) to 15 s (1,859 irreducible k-points) on 4 vCPUs (AMD EPYC), summing to 36 s.", "Together these used 29 vCPU-minutes."]}}